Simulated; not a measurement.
{"formula": "KCu2H3S2O10", "space_group": "C2/m", "property": "infrared spectrum", "method": {"name": "r²SCAN, from the harmonic vibrations at Γ and the Born charges, with those charges from Berry phases, and with the electronic permittivity in HSE06", "program": "dft", "known_error": "In our tests of r²SCAN on 200 measured infrared and Raman lines of 41 crystals, half of the frequencies were within 1.6% and nine in ten within 7%, soft ones worst, but no intensity was compared with a measurement; none of those tests was on a magnet."}, "notes": ["In our tests HSE06's electronic permittivity was 5% below the measured one in MnO, and 7 to 25% below PBEsol+U's in four oxides.", "By symmetry, the optical modes are 13Ag + 8Bg, seen in Raman spectra alone; and 12Au + 18Bu, seen in infrared spectra alone.", "Only a few kinds of bond are examined in naming a mode's motion, so it may also stretch others.", "The lines are at their harmonic, transverse frequencies, and a negative one is imaginary. Stability away from Γ wasn't calculated. Intensities are areas, averaged over directions and for a mole of the formula as it's written. A relative one has the largest as 100, and is null where symmetry forbids the line. Brackets give the direction of the field that is absorbed. Only the main shares of the kinetic energy are given.", "The remaining notes are on the crystal's structure and ground state.", "r²SCAN can choose the wrong magnetic order, or give one to a crystal that really has none."], "caution": "Some of these results are doubtful; see the notes after them.", "values": {"infrared_active_lines": 30, "strongest_line_cm-1": null, "as_calculated_for_the_unstable_structure": {"strongest_line_cm-1": null, "its_intensity_km_per_mol": null, "total_intensity_km_per_mol": 18483, "highest_polar_longitudinal_frequency_cm-1": 3559, "lines": [{"frequency_cm-1": -618, "symmetry": "Bu (⊥ b)", "relative_intensity": 100, "raman_active": false, "kinetic_energy": "H 77%"}, {"frequency_cm-1": 60, "symmetry": "Au (∥ b)", "relative_intensity": 0, "raman_active": false, "kinetic_energy": "O 41%, Cu 34%, K 23%"}, {"frequency_cm-1": 114, "symmetry": "Au (∥ b)", "relative_intensity": 0, "raman_active": false, "kinetic_energy": "Cu 62%, K 36%"}, {"frequency_cm-1": 123, "symmetry": "Au (∥ b)", "relative_intensity": 0, "raman_active": false, "kinetic_energy": "Cu 47%, O 46%"}, {"frequency_cm-1": 128, "symmetry": "Bu (⊥ b)", "relative_intensity": 0, "raman_active": false, "kinetic_energy": "Cu 40%, K 36%, O 20%"}, {"frequency_cm-1": 131, "symmetry": "Bg", "relative_intensity": null, "raman_active": true, "kinetic_energy": "O 70%, S 30%"}, {"frequency_cm-1": 138, "symmetry": "Ag", "relative_intensity": null, "raman_active": true, "kinetic_energy": "O 72%, S 27%"}, {"frequency_cm-1": 154, "symmetry": "Bu (⊥ b)", "relative_intensity": 2, "raman_active": false, "kinetic_energy": "K 44%, O 40%"}, {"frequency_cm-1": 157, "symmetry": "Au (∥ b)", "relative_intensity": 0, "raman_active": false, "kinetic_energy": "O 62%, K 23%"}, {"frequency_cm-1": 161, "symmetry": "Ag", "relative_intensity": null, "raman_active": true, "kinetic_energy": "O 93%"}, {"frequency_cm-1": 165, "symmetry": "Bg", "relative_intensity": null, "raman_active": true, "kinetic_energy": "O 100%"}, {"frequency_cm-1": 168, "symmetry": "Bu (⊥ b)", "relative_intensity": 0, "raman_active": false, "kinetic_energy": "K 50%, O 33%"}, {"frequency_cm-1": 195, "symmetry": "Bu (⊥ b)", "relative_intensity": 0, "raman_active": false, "kinetic_energy": "O 56%, K 36%"}, {"frequency_cm-1": 201, "symmetry": "Au (∥ b)", "relative_intensity": 3, "raman_active": false, "kinetic_energy": "Cu 50%, O 37%"}, {"frequency_cm-1": 201, "symmetry": "Bu (⊥ b)", "relative_intensity": 2, "raman_active": false, "kinetic_energy": "Cu 65%, O 20%"}, {"frequency_cm-1": 231, "symmetry": "Ag", "relative_intensity": null, "raman_active": true, "kinetic_energy": "O 68%, S 32%"}, {"frequency_cm-1": 242, "symmetry": "Bg", "relative_intensity": null, "raman_active": true, "kinetic_energy": "O 98%"}, {"frequency_cm-1": 281, "symmetry": "Bu (⊥ b)", "relative_intensity": 1, "raman_active": false, "kinetic_energy": "O 80%"}, {"frequency_cm-1": 295, "symmetry": "Au (∥ b)", "relative_intensity": 0, "raman_active": false, "kinetic_energy": "O 66%, Cu 31%"}, {"frequency_cm-1": 318, "symmetry": "Bu (⊥ b)", "relative_intensity": 3, "raman_active": false, "kinetic_energy": "Cu 52%, O 38%"}, {"frequency_cm-1": 368, "symmetry": "Ag", "relative_intensity": null, "raman_active": true, "kinetic_energy": "O 93%"}, {"frequency_cm-1": 385, "symmetry": "Bg", "relative_intensity": null, "raman_active": true, "kinetic_energy": "O 95%"}, {"frequency_cm-1": 418, "symmetry": "Au (∥ b)", "relative_intensity": 3, "raman_active": false, "kinetic_energy": "O 71%, Cu 22%"}, {"frequency_cm-1": 441, "symmetry": "Bg", "relative_intensity": null, "raman_active": true, "kinetic_energy": "O 99%"}, {"frequency_cm-1": 467, "symmetry": "Ag", "relative_intensity": null, "raman_active": true, "kinetic_energy": "O 98%"}, {"frequency_cm-1": 467, "symmetry": "Au (∥ b)", "relative_intensity": 0, "raman_active": false, "kinetic_energy": "O 95%"}, {"frequency_cm-1": 483, "symmetry": "Bu (⊥ b)", "relative_intensity": 0, "raman_active": false, "kinetic_energy": "O 90%"}, {"frequency_cm-1": 552, "symmetry": "Bu (⊥ b)", "relative_intensity": 12, "raman_active": false, "kinetic_energy": "O 43%, Cu 30%, H 26%"}, {"frequency_cm-1": 582, "symmetry": "Bu (⊥ b)", "relative_intensity": 2, "raman_active": false, "kinetic_energy": "O 73%, S 25%"}, {"frequency_cm-1": 587, "symmetry": "Ag", "relative_intensity": null, "raman_active": true, "kinetic_energy": "O 76%, S 24%"}, {"frequency_cm-1": 611, "symmetry": "Bu (⊥ b)", "relative_intensity": 2, "raman_active": false, "kinetic_energy": "O 81%, S 16%"}, {"frequency_cm-1": 618, "symmetry": "Ag", "relative_intensity": null, "raman_active": true, "kinetic_energy": "O 84%, S 16%"}, {"frequency_cm-1": 629, "symmetry": "Bg", "relative_intensity": null, "raman_active": true, "kinetic_energy": "O 73%, S 26%"}, {"frequency_cm-1": 641, "symmetry": "Au (∥ b)", "relative_intensity": 3, "raman_active": false, "kinetic_energy": "O 69%, S 26%"}, {"frequency_cm-1": 659, "symmetry": "Ag", "relative_intensity": null, "raman_active": true, "kinetic_energy": "O 89%"}, {"frequency_cm-1": 867, "symmetry": "Bu (⊥ b)", "relative_intensity": 18, "raman_active": false, "kinetic_energy": "H 85%"}, {"frequency_cm-1": 907, "symmetry": "Bg", "relative_intensity": null, "raman_active": true, "kinetic_energy": "H 94%"}, {"frequency_cm-1": 912, "symmetry": "Au (∥ b)", "relative_intensity": 3, "raman_active": false, "kinetic_energy": "H 93%"}, {"frequency_cm-1": 975, "symmetry": "Bu (⊥ b)", "relative_intensity": 4, "raman_active": false, "kinetic_energy": "O 95%"}, {"frequency_cm-1": 978, "symmetry": "Ag", "relative_intensity": null, "raman_active": true, "kinetic_energy": "O 95%"}, {"frequency_cm-1": 1004, "symmetry": "Au (∥ b)", "relative_intensity": 31, "raman_active": false, "kinetic_energy": "O 59%, S 40%"}, {"frequency_cm-1": 1030, "symmetry": "Bg", "relative_intensity": null, "raman_active": true, "kinetic_energy": "O 58%, S 41%"}, {"frequency_cm-1": 1031, "symmetry": "Ag", "relative_intensity": null, "raman_active": true, "kinetic_energy": "H 82%, O 15%"}, {"frequency_cm-1": 1063, "symmetry": "Ag", "relative_intensity": null, "raman_active": true, "kinetic_energy": "O 55%, S 39%"}, {"frequency_cm-1": 1073, "symmetry": "Bu (⊥ b)", "relative_intensity": 29, "raman_active": false, "kinetic_energy": "O 57%, S 43%"}, {"frequency_cm-1": 1196, "symmetry": "Bu (⊥ b)", "relative_intensity": 25, "raman_active": false, "kinetic_energy": "O 57%, S 42%"}, {"frequency_cm-1": 1215, "symmetry": "Ag", "relative_intensity": null, "raman_active": true, "kinetic_energy": "O 55%, S 45%"}, {"frequency_cm-1": 1325, "symmetry": "Au (∥ b)", "relative_intensity": 0, "raman_active": false, "kinetic_energy": "H 95%"}, {"frequency_cm-1": 1689, "symmetry": "Bu (⊥ b)", "relative_intensity": 2, "raman_active": false, "kinetic_energy": "H 96%"}, {"frequency_cm-1": 3529, "symmetry": "Bu (⊥ b)", "relative_intensity": 32, "raman_active": false, "kinetic_energy": "H 94%", "motion": "stretches O–H"}, {"frequency_cm-1": 3537, "symmetry": "Ag", "relative_intensity": null, "raman_active": true, "kinetic_energy": "H 94%", "motion": "stretches O–H"}]}}, "structure": {"cell": {"a": 8.958, "b": 6.248, "c": 7.71, "beta": 118.23}, "sites": [["K", "2a", 0, 0, 0], ["Cu", "4f", 0.25, 0.25, 0.5], ["H", "2c", 0, 0, 0.5], ["H", "4i", 0.202, 0, 0.7152], ["S", "4i", 0.4211, 0, 0.2115], ["O", "4i", 0.1531, 0, 0.5718], ["O", "4i", 0.3138, 0, 0.9993], ["O", "4i", 0.318, 0, 0.315], ["O", "8j", 0.031, 0.3041, 0.2699]], "relaxed_in": "r²SCAN", "starting_structure": "a calculated one from the Materials Cloud three-dimensional crystals database, as copied in the data set Massive Atomic Diversity"}, "ground_state": {"method": "r²SCAN", "program": "dft", "energy_above_hull_meV_per_atom": 0, "magnetic_order": "antiferromagnetic"}, "notes_on_the_results": {"notes": ["The mode at 618i cm⁻¹ would give the strongest line if its frequency were real. No line or strength counts as a value, since the structure is unstable.", "The Born charges, as means over directions and each element's atoms, are 1.27 for K, 2.03 for Cu, 0.73 for H, 3.86 for S and −1.52 for O. A line's dipole needn't follow from the mean Born charges, since their principal values run from 1.56 to 2.50 for Cu, from 0.19 to 2.74 for H and from −2.73 to −0.91 for O.", "An imaginary frequency means that in r²SCAN the crystal would distort along that vibration. Moving the atoms along the vibration at 618i cm⁻¹ would lower the space group to Cm.", "A proton lies in a short hydrogen bond, which harmonic vibrations describe poorly.", "The remaining notes are on the crystal's structure and ground state.", "In rougher runs, whose k-points may differ, another magnetic order lies only 2.0 meV per Cu above the one that is given, and has a gap in r²SCAN that is about 0.3 eV narrower.", "Without a U, the gap in r²SCAN of a compound with moments on an open d shell can be several times too narrow."]}, "run_times": {"this_property": ["r²SCAN finite-difference Γ-point phonons with their ground state (18 atoms, 84 k-points, spin-polarised): 5.3 min on 16 vCPUs (AMD EPYC).", "r²SCAN single point with Berry-phase polarisation, 34 runs (18 atoms, 6×6×6 k-mesh, spin-polarised): 12 to 96 s each on 16 vCPUs, summing to 22 min.", "HSE06 single point (18 atoms, 30 k-points, spin-polarised): 19 s on 16 vCPUs (AMD EPYC).", "HSE06 DFPT permittivity and Born charges with their ground state (18 atoms, 30 k-points, further k-points of its own for the field's response, spin-polarised): 5.3 min on 32 vCPUs (Intel Xeon).", "Together these used 10 vCPU-hours."]}}